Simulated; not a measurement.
{"formula": "Fe2TaAl", "space_group": "Fm-3m", "property": "infrared spectrum", "method": {"name": "r²SCAN, from the harmonic vibrations at Γ and the Born charges", "program": "dft", "known_error": "In our tests of r²SCAN on 200 measured infrared and Raman lines of 41 crystals, half of the frequencies were within 1.6% and nine in ten within 7%, soft ones worst, but no intensity was compared with a measurement."}, "notes": ["By symmetry, the optical modes are T2g, seen in Raman spectra alone; and 2T1u, seen in infrared spectra alone.", "The lines are at their harmonic, transverse frequencies. Stability away from Γ wasn't calculated. Intensities are areas, averaged over directions and for a mole of the formula as it's written. A relative one has the largest as 100, and is null where symmetry forbids the line. Only the main shares of the kinetic energy are given.", "The values leave out spin–orbit coupling.", "The remaining notes are on the crystal's structure and ground state.", "In an intermetallic compound, boride, carbide or silicide of a transition metal, the gap in r²SCAN can be too wide as well as too narrow."], "values": {"infrared_active_lines": 2, "strongest_line_cm-1": 223, "its_intensity_km_per_mol": 2442, "total_intensity_km_per_mol": 4275, "highest_polar_longitudinal_frequency_cm-1": 392, "lines": [{"frequency_cm-1": 223, "symmetry": "T1u", "relative_intensity": 100, "raman_active": false, "kinetic_energy": "Fe 54%, Ta 42%"}, {"frequency_cm-1": 311, "symmetry": "T2g", "relative_intensity": null, "raman_active": true, "kinetic_energy": "Fe 100%"}, {"frequency_cm-1": 349, "symmetry": "T1u", "relative_intensity": 75, "raman_active": false, "kinetic_energy": "Al 88%"}]}, "structure": {"cell": {"a": 5.865}, "sites": [["Fe", "8c", 0.25, 0.25, 0.25], ["Ta", "4a", 0, 0, 0], ["Al", "4b", 0.5, 0.5, 0.5]], "relaxed_in": "r²SCAN", "starting_structure": "a calculated one from the Open Quantum Materials Database"}, "ground_state": {"method": "r²SCAN", "program": "dft", "energy_above_hull_meV_per_atom": 0, "magnetic_order": "none"}, "notes_on_the_results": {"notes": ["The Born charges, as means over directions and each element's atoms, are −4.95 for Fe, 6.96 for Ta and 2.93 for Al. A flat surface's strongest phonon polariton, at which the permittivity is −1, lies at 390 cm⁻¹, and most of its motion is that of lines of higher frequency than the one at 223 cm⁻¹."]}, "run_times": {"this_property": ["r²SCAN DFPT Γ-point phonons, permittivity and Born charges with their ground state (4 atoms, 9×9×9 k-mesh, further k-points of its own for the field's response): 47 s on 4 vCPUs (Intel Xeon)."]}}